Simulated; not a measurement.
{"formula": "LaOS", "space_group": "Cmce", "property": "phonon spectrum", "method": {"name": "harmonic phonons by finite displacements in r²SCAN", "program": "The DFT code for the forces and phonopy 4.13 for the interpolation, with our own scripts for the force constants and sums", "known_error": "In our tests of r²SCAN on insulators without moments, the highest optical frequency at Γ, without any longitudinal shift, was typically 1.3% from the measured one (91 crystals) and the entropy at 298 K 1.2% (62), with nine in ten within about 6 and 4%, but one soft polar mode was 30% too low."}, "notes": ["The force constants are from frozen waves at 6 distinct wavevectors, on a superlattice that is at least 11 Å across.", "The LO–TO splitting is from Born charges and ε∞ found by perturbation theory with r²SCAN.", "The optical frequencies at Γ are without the shift of the longitudinal modes.", "The sums over the modes are given whether or not the crystal survives to each temperature, and leave out anharmonicity and thermal expansion.", "An instability between the calculated wavevectors could be missed, as could a weak one to a uniform strain.", "The Debye temperature is that of a Debye spectrum with the same mean frequency, and can lie far from the usual one, which rests on the sound waves.", "The dispersion's lines are in the reciprocal axes of the conventional cell, and run from Γ up to the wave that doubles the primitive cell. A point with * is interpolated, which is least sure for the lowest branches, and can make a real mode imaginary. At ζ = 0 the longitudinal modes have their shift for that direction.", "Wavevectors q are in the reciprocal axes of the conventional cell.", "The remaining notes are on the crystal's structure and ground state.", "The gap in r²SCAN is typically 20 to 30% too narrow, by our tests."], "values": {"has_imaginary_modes": false, "highest_frequency_cm-1": 508, "optical_frequencies_at_gamma_cm-1": [106, 111, 112, 114, 118, 124, 125, 127, 142, 167, 170, 189, 190, 192, 195, 202, 204, 212, 243, 257, 258, 264, 278, 284, 292, 301, 398, 399, 418, 482, 498, 501, 503], "highest_longitudinal_frequency_at_gamma_cm-1": 508, "frequencies_at_zone_boundary_cm-1": {"q = (1, 0, 0)": [44, 46, 88, 88, 106, 106, 112, 118, 126, 136, 136, 143, 147, 161, 188, 189, 190, 194, 206, 210, 239, 243, 258, 261, 265, 276, 285, 294, 303, 398, 400, 482, 498, 501, 503, 508], "q = (0, 0, 1/2)": [69, 69, 83, 83, 123, 123, 125, 125, 128, 128, 164, 164, 167, 167, 169, 169, 185, 185, 201, 201, 206, 206, 264, 264, 294, 294, 326, 326, 355, 355, 467, 467, 475, 475, 491, 491], "q = (1/2, 1/2, 0)": [75, 75, 82, 82, 111, 111, 128, 128, 136, 136, 163, 163, 165, 165, 173, 173, 184, 184, 200, 200, 205, 205, 260, 260, 292, 292, 343, 343, 349, 349, 461, 461, 474, 474, 491, 491], "q = (1/2, 1/2, 1/2)": [77, 77, 92, 92, 98, 98, 99, 99, 105, 105, 163, 163, 179, 179, 179, 179, 197, 197, 200, 200, 204, 204, 314, 314, 315, 315, 346, 346, 346, 346, 448, 448, 449, 449, 488, 488], "q = (1, 0, 1/2)": [81, 81, 83, 83, 101, 101, 127, 127, 142, 142, 161, 161, 165, 165, 179, 179, 181, 181, 199, 199, 202, 202, 264, 264, 295, 295, 331, 331, 361, 361, 454, 454, 473, 473, 491, 491]}, "dispersion_cm-1": {"(ζ, 0, 0)": {"ζ = 0": [0, 0, 0, 106, 111, 112, 114, 118, 124, 125, 127, 142, 170, 189, 190, 192, 195, 202, 204, 212, 225, 243, 257, 260, 264, 278, 284, 292, 301, 398, 399, 482, 498, 501, 503, 508], "ζ = 1/2*": [29, 29, 63, 100, 100, 106, 114, 115, 127, 132, 132, 142, 165, 178, 189, 189, 192, 194, 207, 208, 234, 243, 257, 260, 265, 277, 285, 293, 302, 398, 400, 482, 497, 499, 505, 508], "ζ = 1": [44, 46, 88, 88, 106, 106, 112, 118, 126, 136, 136, 143, 147, 161, 188, 189, 190, 194, 206, 210, 239, 243, 258, 261, 265, 276, 285, 294, 303, 398, 400, 482, 498, 501, 503, 508]}, "(0, ζ, 0)": {"ζ = 0": [0, 0, 0, 106, 111, 112, 118, 123, 124, 125, 127, 142, 167, 170, 189, 192, 194, 195, 202, 207, 212, 243, 257, 258, 264, 278, 292, 301, 398, 399, 418, 432, 482, 498, 501, 503], "ζ = 1/2*": [67, 82, 82, 85, 103, 123, 125, 128, 128, 142, 162, 162, 164, 167, 169, 178, 182, 187, 196, 199, 205, 207, 260, 261, 291, 293, 342, 343, 343, 357, 455, 471, 471, 471, 491, 491], "ζ = 1": [44, 46, 88, 88, 106, 106, 112, 118, 126, 136, 136, 143, 147, 161, 188, 189, 190, 194, 206, 210, 239, 243, 258, 261, 265, 276, 285, 294, 303, 398, 400, 482, 498, 501, 503, 508]}, "(0, 0, ζ)": {"ζ = 0": [0, 0, 0, 106, 111, 114, 118, 122, 124, 125, 127, 142, 167, 170, 190, 192, 195, 196, 202, 204, 212, 243, 258, 264, 274, 278, 284, 292, 398, 399, 418, 434, 482, 498, 501, 503], "ζ = 1/4*": [33, 46, 76, 100, 109, 111, 123, 124, 127, 129, 137, 153, 166, 167, 184, 186, 186, 196, 198, 200, 206, 232, 260, 275, 284, 286, 296, 297, 377, 385, 438, 448, 485, 492, 494, 498], "ζ = 1/2": [69, 69, 83, 83, 123, 123, 125, 125, 128, 128, 164, 164, 167, 167, 169, 169, 185, 185, 201, 201, 206, 206, 264, 264, 294, 294, 326, 326, 355, 355, 467, 467, 475, 475, 491, 491]}}, "density_of_states": {"bin_width_cm-1": 40, "percent_of_modes": [1, 5, 16, 10, 22, 7, 4, 11, 4, 4, 1, 7, 8]}, "mean_frequency_cm-1": 238, "mean_frequency_by_element_cm-1": {"La": 136, "O": 353, "S": 224}, "debye_temperature_of_the_mean_frequency_K": 456, "widest_gap_cm-1": 14, "branch_groups": [{"branches": 22, "range_cm-1": [0, 243], "kinetic_energy_percent": {"La": 53, "S": 45}}, {"branches": 14, "range_cm-1": [257, 508], "kinetic_energy_percent": {"O": 82, "S": 16}}], "zero_point_energy_meV_per_atom": 44.2, "vibrational_free_energy_meV_per_atom": {"50 K": 44, "100 K": 41, "200 K": 27, "298 K": 3, "600 K": -110, "1000 K": -318}, "vibrational_entropy_J_per_K_mol_atoms": {"50 K": 2.2, "100 K": 8.0, "200 K": 19.0, "298 K": 27.2, "600 K": 43.5, "1000 K": 55.9}, "isochoric_heat_capacity_J_per_K_mol_atoms": {"50 K": 5.0, "100 K": 12.1, "200 K": 19.2, "298 K": 21.9, "600 K": 24.1, "1000 K": 24.6}, "isochoric_specific_heat_at_298_K_J_per_g_K": 0.351, "mean_on_site_force_constant_N_per_m": {"La": 182, "O": 125, "S": 125}, "rms_displacement_along_one_axis_at_298_K_Å": {"La": 0.073, "O": 0.086, "S": 0.099}, "rms_displacement_along_one_axis_at_0_K_Å": {"La": 0.033, "O": 0.058, "S": 0.055}, "rms_displacement_by_axis_at_298_K_Å": {"La": {"a": 0.076, "b": 0.072, "c": 0.072}, "O": {"a": 0.095, "b": 0.081, "c": 0.082}, "S": {"a": 0.097, "b": 0.1, "c": 0.101}}}, "measured": ["Measured: highest zone-centre phonon 498 cm⁻¹ (powder, Raman)."], "structure": {"cell": {"a": 13.271, "b": 5.95, "c": 5.945}, "sites": [["La", "8d", 0.1612, 0, 0], ["O", "8e", 0.25, 0.2442, 0.25], ["S", "8f", 0, 0.1247, 0.625]], "relaxed_in": "r²SCAN", "starting_structure": "a measured one from the Crystallography Open Database"}, "ground_state": {"method": "r²SCAN", "program": "dft", "energy_above_hull_meV_per_atom": 0, "magnetic_order": "none"}, "notes_on_the_results": {"notes": ["The zone's boundary is listed only where a wave doubles the cell. The softest mode there has 89% of its kinetic energy on La and 10% on O, and moves the atoms mostly along c."]}, "run_times": {"this_property": ["r²SCAN single point (12 atoms, 128 k-points): 15 s on 4 vCPUs (AMD EPYC).", "r²SCAN single point, 48 runs: from 10 s (12 atoms, 128 k-points) to 31 s (24 atoms, 64 k-points) on 16 vCPUs (AMD EPYC), summing to 18 min.", "r²SCAN DFPT permittivity and Born charges with their ground state (12 atoms, 64 k-points, further k-points of its own for the field's response): 27 s on 16 vCPUs (AMD EPYC).", "phonopy, phonon spectrum and thermal properties from given force constants (12 atoms): 3 s on 4 vCPUs (AMD EPYC).", "phonopy, phonon density of states from given force constants (12 atoms): 3 s on 4 vCPUs (AMD EPYC).", "phonopy, phonon dispersion from given force constants (12 atoms): 2 s on 4 vCPUs (AMD EPYC).", "Together these used 5.0 vCPU-hours."]}}